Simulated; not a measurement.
{"formula": "Rb2Mo9S11", "space_group": "R-3c", "property": "optical response and colour of a metal", "method": {"name": "r²SCAN", "program": "dft", "known_error": "In our tests on 21 metals, its reflectance near 633 nm missed the measured one by 4 percentage points in the median, but by 19 to 28 in copper, TiN and AuAl₂, and in an earlier test by 38 in VN."}, "notes": ["The spectrum is that of independent particles, without local fields or spin–orbit coupling. The free electrons' damping isn't calculated, but taken as 0.1 eV. The transitions between bands are smeared by 0.1 eV, and their lifetimes, which would smooth peaks and dips, are left out.", "A reflectance is a flat surface's at normal incidence, and the colour is that of its mirror reflection in daylight. They and ε are means over polarisations. The film is free-standing and has that mean ε, and the sunlight is AM1.5G. The sphere is far smaller than the wavelength, and a value for a range is a mean over photon energy. The dip is the lowest clear local minimum from 390 to 750 nm, and its place is only rough.", "The lowest plasmon is taken as the first energy at which ε₁ rises through zero with an ε₂ under 2, or under 5 if that zero is sharp. The strongest peak of energy loss can lie far higher. Over 8 eV ε₁ often grazes zero, so the plasmon can be many eV wide, and another zero could have counted. Its energy hasn't been tested against measurement."], "values": {"unscreened_plasma_energy_of_free_electrons_eV": 1.3, "least_unscreened_plasma_energy_over_polarisations_eV": 1.23, "polarisation_of_plasmon_and_onset": "along c", "lowest_plasmon_eV": 16.11, "interband_onset_eV": null, "reflectance_percent": {"450 nm": 35, "550 nm": 37, "633 nm": 33, "650 nm": 34}, "permittivity_at_633_nm": {"ε1": 11, "ε2": 6.4}, "dip_in_reflectance": {"wavelength_nm": 460, "reflectance_percent": 35}, "interband_ε2": {"0.5 eV": 9.7, "0.75 eV": 6.4, "1 eV": 4.7, "1.25 eV": 5.7, "1.5 eV": 3.6, "2 eV": 6.3, "3 eV": 11, "5 eV": 8.4}, "colour_CIELAB": {"L*": 67, "a*": -4, "b*": 0, "C*": 4}, "sunlight_absorbed_by_an_opaque_piece_percent": 66, "daylight_through_a_10_nm_film_percent": 40, "width_of_hyperbolic_range_eV": 0.0, "absorption_of_a_small_sphere_in_water_um2_per_um3": {"400 to 700 nm": 8.0, "700 to 1350 nm": 2.9}, "mean_interband_ε2_from_800_to_2500_nm": 5.6}, "structure": {"cell": {"a": 9.438, "c": 36.002}, "sites": [["Rb", "12c", 0, 0, 0.0506], ["Mo", "18e", 0.1649, 0, 0.25], ["Mo", "36f", 0.0082, 0.1646, 0.8127], ["S", "12c", 0, 0, 0.1361], ["S", "18e", 0.6981, 0, 0.25], ["S", "36f", 0.0232, 0.3743, 0.8587]], "relaxed_in": "r²SCAN", "starting_structure": "a measured one from the Crystallography Open Database"}, "ground_state": {"method": "r²SCAN", "program": "dft", "energy_above_hull_meV_per_atom": 20, "magnetic_order": "none"}, "notes_on_the_results": {"notes": ["The free electrons' plasma energy is 1.30 eV (1.2 across c and 1.4 along c). The plasmon is given for light polarised along c, where the crystal conducts best. That polarisation's ε₁ first rises through zero at 0.48 eV, but with an ε₂ of 12 that is too damped to count as a plasmon. The lowest zero that is sharp, or has little loss, is the plasmon at 16.11 eV.", "Up to 8 eV, the mean ε₂ of the transitions between bands has a local peak of 13 at 3.6 eV. For light polarised along c, the ε₂ of the transitions between bands is already over 1 at 0.3 eV, the lowest energy that is looked at, so no onset is given. A clear window, in which it stays under 1 just above the plasmon, is looked for only where the plasmon lies under 5 eV.", "At 633 nm, depending on the polarisation, it reflects 32% across c and 35% along c, a contrast of 3 points.", "Between 0.5 and 5 eV, a small sphere of it in water absorbs with its most prominent peak at 0.52 eV, where its cross-section for each volume is 4.3 μm² per μm³ and ε is 1.7 + 10i. By 5 eV that cross-section has risen further, to 40. The sphere's plasmon needs ε₁ near −3.5 and a small ε₂.", "From 5.45 eV to 6.46 eV, ε₁ is negative for one polarisation and positive for another, and that is the widest of several such stretches. But to count as hyperbolic it has to be larger in size than ε₂ in both, and no such range is 0.05 eV wide. Within that stretch it comes nearest at 5.60 eV, where ε is 2.6 + 8.4i across c and −1.9 + 8.4i along c.", "The remaining notes are on the crystal's structure and ground state.", "The ground state's Fermi level lies about 0.4 eV below a gap of about 0.4 eV, with 4 holes between them for every 44 atoms."]}, "run_times": {"this_property": ["r²SCAN single point with independent-particle optics (44 atoms, 108 k-points, 562 bands, k·p interpolation between the k-points): 3.2 min on 16 vCPUs (AMD EPYC)."]}}